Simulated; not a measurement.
{"formula": "CaSc2GaO", "space_group": "P4/mmm", "property": "Bader charges", "method": {"name": "r²SCAN, with Bader's analysis of the density", "program": "our DFT code", "known_error": "In our tests on over 100 crystals, our DFT code's and VASP's mean charges of an element differed by 0.01 e in the median, and by about 0.3 e at most, in perchlorates, where our DFT code's match a calculation with all the electrons."}, "notes": ["A Bader charge is not an oxidation state: in a salt it's usually smaller, and in an alloy it also counts how the atoms share the space.", "Our own script averages the atoms' charges, and gives any maximum of the density on a bond between two like atoms of a non-metal or metalloid to those atoms.", "Electrons between the atoms, as in an electride, count as an atom's unless the density has a maximum there."], "values": {"mean_charges_e": {"Ca": 1.25, "Sc": 1.35, "Ga": -2.38, "O": -1.58}, "mean_basin_volumes_Å3": {"Ca": 12.8, "Sc": 13.3, "Ga": 37.0, "O": 12.7}}, "structure": {"cell": {"a": 4.4, "c": 4.6}, "sites": [["Ca", "1a", 0, 0, 0], ["Sc", "2e", 0, 0.5, 0.5], ["Ga", "1c", 0.5, 0.5, 0], ["O", "1b", 0, 0, 0.5]], "relaxed_in": "r²SCAN", "starting_structure": "a calculated one from the Alexandria database"}, "ground_state": {"method": "r²SCAN", "program": "our DFT code", "energy_above_hull_meV_per_atom": 80, "magnetic_order": "none"}, "run_times": {"this_property": ["Our DFT code, r²SCAN single point with Bader charges (5 atoms, 972 k-points): 12 s on 4 vCPUs (AMD EPYC)."]}}